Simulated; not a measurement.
{"formula": "Zr3Te", "space_group": "P4/mmm", "property": "electric field gradients and quadrupole couplings", "method": {"name": "r²SCAN", "program": "dft", "known_error": "In our tests on 74 crystals, 83 quadrupole couplings of various elements lay typically 10% from the measured ones, and within 25% four times in five, though small ones can be far off."}, "notes": ["The gradients are for atoms at rest. Vzz is the tensor's principal value of largest size. A coupling is the size of eQVzz/h, for the isotope's tabulated quadrupole moment Q (Stone, IAEA, INDC(NDS)-0833, 2021). A site's number counts its element's sites in the structure's order.", "Spin–orbit coupling is left out, which can move the gradients at and beside Te. In our tests it moved some heavy elements' by next to nothing, and Bi's in Bi₂Se₃ by over half."], "caution": "Some of these results are doubtful; see the notes after them.", "values": {"sites": {"Zr1": {"Vzz_1e21_V_per_m2": 13.4, "asymmetry": 0.0, "Vzz_axis": "along c (towards a neighbouring Te)", "isotope": "91Zr", "quadrupole_coupling_size_MHz": 57.2, "highest_NQR_line_MHz": 17.1}, "Zr2": {"Vzz_1e21_V_per_m2": -2.66, "asymmetry": 0.0, "Vzz_axis": "along c (towards a neighbouring Zr)", "isotope": "91Zr", "quadrupole_coupling_size_MHz": 11.3, "highest_NQR_line_MHz": 3.39}, "Te": {"Vzz_1e21_V_per_m2": 12.3, "asymmetry": 0.0}}}, "structure": {"cell": {"a": 3.743, "c": 6.436}, "sites": [["Zr", "1a", 0, 0, 0], ["Zr", "2h", 0.5, 0.5, 0.2573], ["Te", "1b", 0, 0, 0.5]], "relaxed_in": "r²SCAN", "starting_structure": "a calculated one from the Alexandria database"}, "ground_state": {"method": "r²SCAN", "program": "dft", "energy_above_hull_meV_per_atom": 100, "magnetic_order": "none"}, "notes_on_the_results": {"notes": ["At Te, a coarser mesh of k-points may change the gradient by up to a quarter, or by 0.04 × 10²¹ V/m² where it is small.", "The remaining notes are on the crystal's structure and ground state.", "The crystal lies 100 meV per atom above another structure of this formula, one from the Materials Project in space group I-4."]}, "run_times": {"this_property": ["r²SCAN single point with electric field gradients (4 atoms, 10,584 k-points): 13 s on 16 vCPUs (AMD EPYC).", "r²SCAN single point with electric field gradients (4 atoms, 4,356 k-points): 17 s on 4 vCPUs (AMD EPYC).", "Together these used 4.6 vCPU-minutes."]}}